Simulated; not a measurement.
{"formula": "LiAmSe2", "space_group": "R-3m", "property": "electric field gradients and quadrupole couplings", "method": {"name": "r²SCAN", "program": "dft", "known_error": "In our tests on 74 crystals, none a known magnet or with a U, 83 quadrupole couplings lay typically 10% from the measured ones, but small ones can be far off, and in four salts with nearly degenerate d orbitals Fe's Mössbauer splittings were mostly 1.6 to 3 times too large."}, "notes": ["The gradients are for atoms at rest. Vzz is the tensor's principal value of largest size. A coupling is the size of eQVzz/h, for the isotope's tabulated quadrupole moment Q (Stone, IAEA, INDC(NDS)-0833, 2021).", "Spin–orbit coupling is left out, which can move the gradients at and beside Am. In our tests it moved some heavy elements' by next to nothing, and Bi's in Bi₂Se₃ by over half.", "The gradients are those of the magnetic state, whose order, uneven filling of the orbitals or slight distortion can give a site a gradient or an asymmetry that the structure's symmetry forbids. Where it makes a site's atoms differ, the largest is given. An NQR line leaves out the hyperfine field of that order, which would split it.", "The remaining notes are on the crystal's structure and ground state.", "Nearly all the compounds of Am from which the hull is built are copies of like elements' compounds, so a missing competing phase is likelier than usual.", "A partly filled 5f shell has several states in r²SCAN, and a calculation can end in one that is up to 0.1 eV per atom above the lowest, with another gap and another ranking of the magnetic orders. In our tests against measurement, r²SCAN bound trivalent americium too weakly, by about 0.8 eV for each Am atom, and tetravalent by 0.4. So it can make americium divalent where it really isn't.", "The ground state's moments on americium are the spins alone, without the orbital moments that spin–orbit coupling brings. In trivalent americium, the usual kind, the orbital moment cancels the spin, so americium may really have no moment.", "r²SCAN puts the filled 5f levels of americium too high and the empty ones too low, which can close a gap, and then makes its magnetic order unreliable.", "r²SCAN can give a metal moments that are too large, or that the real one lacks, and can choose the wrong order."], "caution": "Some of these results are doubtful; see the notes after them.", "values": {"sites": {"Li": {"Vzz_1e21_V_per_m2": 0.02}, "Am": {"Vzz_1e21_V_per_m2": null}, "Se": {"Vzz_1e21_V_per_m2": 0.61, "asymmetry": 0.0}}}, "structure": {"cell": {"a": 4.18, "c": 19.181}, "sites": [["Li", "3a", 0, 0, 0], ["Am", "3b", 0, 0, 0.5], ["Se", "6c", 0, 0, 0.2515]], "relaxed_in": "r²SCAN", "starting_structure": "a guess, made by putting other elements into another crystal's structure, with its cell estimated from like compounds, by learned potentials and a fit to DFT's volumes"}, "ground_state": {"method": "r²SCAN", "program": "dft", "energy_above_hull_meV_per_atom": 14, "magnetic_order": "ferromagnetic"}, "notes_on_the_results": {"notes": ["In 10²¹ V/m², Vzz comes out as +8.22 (asymmetry 0.00) at Am. That isn't given as a value, since the f shell may be partly filled, and this calculation can't be relied on for which of its orbitals are filled.", "At Se, a coarser mesh of k-points may change the gradient by up to a quarter, or by 0.04 × 10²¹ V/m² where it is small.", "At Li the asymmetry comes out as 0.00, with Vzz along c, and 7Li's coupling and highest NQR line as 0.017 and 0.009 MHz. Only Vzz is given as a value, and it shows only that the gradient is near zero, since in a metal so small a one may be mostly the k-mesh's noise."]}, "run_times": {"this_property": ["r²SCAN single point with electric field gradients, 2 runs (4 atoms, spin-polarised): 71 s (4,000 k-points) and 5.6 min (10,976 k-points) on 16 vCPUs (Intel Xeon)."]}}